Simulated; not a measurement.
{"property": "adsorption energy", "adsorbate": "Sn(hmds)2", "adsorbate_name": "bis(bis(trimethylsilyl)amido)tin", "adsorbate_formula": "C12H36N2Si4Sn", "surface": "bare Cu(111)", "series": ["Adsorption of compounds of Sn on bare Cu(111), changing the ligands"], "definition": "The energy of the slab with one adsorbate, less those of the relaxed clean slab and the free adsorbate, so that a negative one means binding. It has no zero-point, thermal or spin–orbit term.", "method": "Plane-wave PAW DFT, with a dipole correction and Gaussian smearing of 0.2 eV, extrapolated to none. r²SCAN+rVV10 relaxed the slabs at a cutoff of 570 eV with a shifted 2×2 mesh, and their energies are single points with a shifted 3×3 mesh. rev-vdW-DF2 and vdW-DF2 each relaxed the lowest structure and its references again, with no search of its own (so a looser form may be lower in it) and with the slab scaled to its own lattice, at 510 eV (570 for vdW-DF2). The free adsorbate is in a box, at Γ with 0.01 eV of smearing, relaxed from a conformer that the learned potential OrbMol chose. The DFT code's cutoffs are the middle of a smooth edge, and its single points have its search for lower electronic states. The slab's runs have no spin.", "slab": "The slab was cut from the bulk crystal, with 4 atomic layers. The lowest 2 are held at the bulk's places. Its pattern was then repeated in a wider cell. Its cell has 108 Cu, and one adsorbate on one side, which is 0.67 per nm².", "search": "The learned potential PET-MAD with D3 and another learned potential proposed poses from 240 starts and 48 further moves. DFT took a few steps in 10 trials, and went on to relax 4. The search was for the whole molecule, and didn't look for its reactions, whose products may lie much lower. Starts were put in contact, so a barrier may lie between the gas and a structure here.", "known_errors": "Against 16 measured energies of NH₃ and small organic molecules on Cu, Ag, Au and Pt, r²SCAN+rVV10 failed our check. It missed them by 0.22 eV on average (31% of their mean), always binding too strongly, and changes between like cases by 0.22 eV (42%). The other methods' errors in the energies were 11% in rev-vdW-DF2, 34% in vdW-DF2 and 55% in RPBE (4 cases). None of those adsorbates had Si or Sn. Against the RPA on its own structures, on Cu, Ru, Mo and TiN, r²SCAN+rVV10 bound molecules more strongly by 0.42 eV on average (44%, in 38 cases), and atoms and radicals by 0.45 eV (12%, in 17). rev-vdW-DF2 did so by 21% and 13%. In 70 random cases, two searches that were at least as thorough as this one differed by over 0.05 eV in five (by up to 1.2 eV, or about 50%), and in a sixth only one of them found a minimum with the molecule whole. So a lower structure is missed in a few per cent or more. In 25 cases, 1.3 to 2 times the area moved the energy by 0.02 eV on average (1%), and 0.19 at most. On ten metallic faces two more held layers moved CO's and O's energies by 0.06 eV on average (2%), and by 0.13 at most.", "adsorption_energy_eV": {"r²SCAN+rVV10": -2.46, "rev-vdW-DF2": -1.82, "vdW-DF2": -1.05}, "agreement": "The 3 functionals agree on the sign. They span 1.41 eV, or 57% of r²SCAN+rVV10's value.", "log10_of_the_desorption_rate_per_s": {"about": "Only an estimate, which takes the binding energy for the barrier. Its prefactor of 1e16 per second is assumed, and could be off by two or three powers of ten. Each 0.1 eV of error in the energy is about another, and r²SCAN+rVV10 mostly binds too strongly, so the true rate is probably higher, and may lie outside the range. A reaction may come first.", "150 °C": {"r²SCAN+rVV10": -13, "range_over_the_functionals": [-13, 3]}, "300 °C": {"r²SCAN+rVV10": -6, "range_over_the_functionals": [-6, 7]}}, "in_r²SCAN+rVV10": {"geometry": {"about": "A bond here is a distance within 0.4 Å of the sum of two covalent radii, or 0.3 Å with H.", "binding": "Its Sn is bonded to 3 Cu of the surface, in a hollow with no atom of the next layer beneath it.", "bonds_to_the_surface": {"adsorbate Sn (which had bonds to 2 N) to surface Cu": {"ang": [2.58, 2.58, 3.1], "bond_index_ICOBI": [0.34, 0.34, 0.09]}}, "height_of_its_lowest_Sn_over_the_outermost_Cu_ang": 2.27, "its_most_changed_bonds_free_and_adsorbed_ang": {"Si–C": [[1.873, 1.885], [1.873, 1.885], [1.88, 1.871], [1.88, 1.871]], "Si–N": [[1.738, 1.748], [1.739, 1.747], [1.742, 1.749], [1.742, 1.748]]}, "angles_free_and_adsorbed_deg": {"at its bonded Sn": [[103.4], [106.1]]}, "largest_move_in_the_slab_but_for_H_ang": {"Cu": 0.04}, "shortest_distance_to_its_periodic_images_ang": 3.44}, "parts_of_the_energy_eV": {"straining_the_slab": 0.02, "straining_the_adsorbate": 0.57, "between_its_periodic_images_without_the_slab": -0.07, "joining_the_two_in_those_shapes": -2.98}, "rVV10's_term_within_the_whole_eV": -1.38, "bader_charges_e": {"net_on_the_adsorbate's_atoms": 0.05, "at_its_closest_bonds_before_and_after": {"adsorbate Sn (which had bonds to 2 N)": [1.18, 1.26], "surface Cu": [-0.03, -0.12]}}, "dipole_of_the_free_adsorbate_debye": 0.42, "work_function_clean_and_covered_eV": [4.94, 4.29], "d_band_centre_of_the_clean_site_from_the_fermi_level_eV": {"Cu": -2.6}, "other_relaxed_structures": [{"binding": "Its Sn is bonded to 3 Cu of the surface, in a hollow with no atom of the next layer beneath it.", "closest_bonds": ["adsorbate Sn (which had bonds to 2 N) to surface Cu, 2.61 Å", "adsorbate Sn (which had bonds to 2 N) to surface Cu, 2.67 Å"], "energy_from_the_same_zero_eV": -2.43}], "structure": {"about": "In Å, from the slab's nearest atom, with z along the outward normal.", "cell_ang": [[13.081, 0.0, 0.0], [-6.541, 11.329, 0.0], [0.0, 0.0, 30.0]], "adsorbate": ["Sn 1.06 4.38 2.26", "C -0.83 7.28 3.48", "Si 0.98 7.32 3.97", "C 1.75 8.85 3.18", "C 0.98 7.59 5.83", "N 1.84 5.87 3.52", "Si 3.42 5.63 4.22", "C 4.56 4.68 3.08", "C 4.34 7.24 4.47", "C 3.28 4.72 5.85", "H -0.99 7.09 2.41", "H -1.40 6.55 4.05", "H -1.25 8.27 3.68", "H 0.98 9.57 2.87", "H 2.44 9.38 3.84", "H 2.32 8.58 2.28", "H 0.47 6.78 6.36", "H 1.97 7.70 6.25", "H 0.43 8.52 6.04", "H 4.16 3.76 2.64", "H 5.49 4.41 3.60", "H 4.85 5.34 2.25", "H 4.48 7.77 3.52", "H 3.89 7.94 5.18", "H 5.34 7.00 4.85", "H 2.74 3.78 5.72", "H 2.73 5.31 6.58", "H 4.26 4.48 6.27", "C 0.38 -0.09 3.17", "Si 1.15 1.43 3.96", "C 1.15 1.16 5.82", "C 2.95 1.48 3.48", "N 0.29 2.89 3.53", "Si -1.30 3.13 4.22", "C -2.43 4.09 3.08", "C -1.16 4.03 5.85", "C -2.22 1.51 4.46", "H -0.19 0.19 2.27", "H -0.31 -0.62 3.83", "H 1.15 -0.81 2.86", "H 0.15 1.04 6.25", "H 1.65 1.97 6.36", "H 1.70 0.24 6.04", "H 3.38 0.49 3.69", "H 3.12 1.67 2.41", "H 3.53 2.21 4.05", "H -2.02 5.00 2.64", "H -3.35 4.36 3.60", "H -2.72 3.42 2.25", "H -2.14 4.27 6.27", "H -0.61 3.43 6.59", "H -0.60 4.96 5.72", "H -2.35 0.99 3.51", "H -1.76 0.82 5.17", "H -3.22 1.76 4.84"], "nearest_atoms_of_the_slab": ["Cu 0.00 0.00 0.00", "Cu 2.18 8.82 0.00", "Cu 4.37 5.04 0.00", "Cu -2.19 3.78 -0.01", "Cu -0.02 5.06 0.03", "Cu 2.21 3.76 0.03", "Cu 2.19 1.26 -0.02", "Cu -0.01 7.56 -0.02", "Cu -2.19 6.31 -0.02", "Cu 4.38 2.51 -0.02", "Cu -4.37 2.51 -0.01", "Cu 6.55 6.30 -0.01", "Cu 2.18 -1.26 -0.01", "Cu 0.00 10.08 -0.01", "Cu 0.00 2.52 0.02", "Cu 2.19 6.30 0.02", "Cu -2.19 1.26 -0.01", "Cu 4.37 0.00 -0.01", "Cu -2.19 8.82 0.00", "Cu 4.37 7.56 -0.01", "Cu 6.55 3.77 -0.01", "Cu -4.37 5.04 -0.02", "Cu -2.18 -1.26 -0.01", "Cu 0.00 -2.52 -0.01", "Cu 2.18 11.34 -0.01"]}}, "as_the_other_functionals_relaxed_it": {"rev-vdW-DF2": {"lattice_longer_by_percent": 1.3, "binding": "Its Sn is bonded to 2 Cu of the surface.", "bond_from_its_Sn_to_Cu_ang": 2.64}, "vdW-DF2": {"lattice_longer_by_percent": 5.4, "binding": "Its Sn is bonded to 2 Cu of the surface.", "bond_from_its_Sn_to_Cu_ang": 2.85}}, "orbital_levels_from_the_vacuum_eV": {"about": "An empty level within 1.2 eV of the vacuum is left out.", "r²SCAN+rVV10": {"free_adsorbate": {"highest_filled": -5.4, "lowest_empty": -2.55}}}, "runs_below": "They are those on the slab with its adsorbate, and any that ran out of memory. The references' had like inputs, and are left out with their warnings. The first steps were stopped after six on purpose, which the DFT code can call a failure.", "run_times": ["run in the DFT code that needed more memory, 7 runs: 21 to 146 s each on 8 vCPUs (AMD EPYC).", "relaxations with a learned potential, and not DFT (163 atoms): 75 s on one shared H100.", "search for poses with the learned potential PET-MAD-S 1.6.0 and D3 (163 atoms): 3,286 s on 16 vCPUs (AMD EPYC).", "r²SCAN+rVV10 first steps from several poses in the DFT code, 3 runs (163 atoms): 2,375 to 3,511 s each on 8 vCPUs (AMD EPYC, Intel Xeon).", "r²SCAN+rVV10 relaxation, 3 runs (163 atoms): 255 to 847 s each on 8 vCPUs (AMD EPYC).", "run in the DFT code that needed more memory: 965 s on 16 vCPUs (AMD EPYC).", "r²SCAN+rVV10 single point (163 atoms): 697 s on 32 vCPUs (Intel Xeon).", "r²SCAN+rVV10 single point, 4 runs (163 atoms): 516 to 884 s each on 16 vCPUs (AMD EPYC).", "rev-vdW-DF2 relaxation (163 atoms): 690 s on 8 vCPUs (AMD EPYC).", "rev-vdW-DF2 single point (163 atoms): 143 s on 32 vCPUs (AMD EPYC).", "vdW-DF2 relaxation (163 atoms): 420 s on 16 vCPUs (AMD EPYC).", "vdW-DF2 single point (163 atoms): 422 s on 32 vCPUs (AMD EPYC)."]}